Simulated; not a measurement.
{"molecule": "ZnF(NH2)", "what": "The cross section and rate for the ionisation of amidofluorozinc by electrons, with its polarisability, in the gas", "formula": "H2FNZn", "ligands": {"NH2": "amido"}, "about": "Each species is calculated as one molecule in vacuum, in its lowest form found. Molecules are chosen to fill series, and some have never been made.", "series": ["The ions of MF(NH2), in the gas", "The ions of Zn(NH2)X, in the gas", "The ions of ZnFX, in the gas", "The ions of ZnF₂₋ₙ(NH2)ₙ, in the gas"], "method": {"structure": "The lowest form found of the neutral, a singlet, from starts that the learned potential OrbMol-v2 proposed. It was relaxed in ωB97X-D3(BJ), in PySCF.", "cross_section": "The binary-encounter-Bethe (BEB) model of Kim and Rudd (Phys. Rev. A 50, 3954), a formula with no fitted constant, on the binding and kinetic energies of Hartree–Fock orbitals from PySCF 2.15.1. Those are in def2-TZVP. The level with the largest share (99%) of the orbital that ωB97X-D3(BJ)'s ion lacks is moved to ωB97M-V's vertical ionisation energy, as is any that lies above that, and the others keep Hartree–Fock's energies, which are often too deep. The rates depend strongly on those levels, so they're rougher than the peak. It's the total over all the ions that a collision gives, but leaves out excitation followed by autoionisation. Orbitals of like energies are listed together. Atoms beyond Ne have that basis uncontracted, and SBKJC core potentials, after Huo and Kim (Chem. Phys. Lett. 319, 576). Ionisation from those cores is left out.", "on_G₀W₀'s_levels": "The same sum, on ωB97X-D3(BJ)'s orbitals in that basis, with their binding energies from PySCF's G₀W₀ (density-fitted, by analytic continuation), and with no level moved. Each estimates a band of the photoelectron spectrum, without spin–orbit coupling, though beyond about 20 eV a real band often breaks up into satellites. Levels that DFT puts deeper than 40 eV only keep DFT's energies, and are marked so. A level's make-up is Löwdin's, in the free atoms' orbitals.", "dipole_and_polarisability": "ωB97M-V without its VV10 term, in PySCF, with all electrons in x2c-TZVPPall and diffuse functions. The polarisability is the electronic part alone, from the dipole in small static fields."}, "checks_against_measurements": ["On 13 measured peak cross sections of main-group molecules (etchants, CO2 and halides of Si, Ga, Ge and Sn), BEB on Hartree–Fock's levels is off by a mean of 1.54 Å² (20.6%), and it misses the limits that were set beforehand (20% in values, 50% in their differences, and 85% of those with the right sign). Its mean signed error is -9.8%, and its largest is 3.71 Å². Its differences between related molecules are 38% off, and 10 of the 11 that are clearly not zero have the right sign. On those 13, BEB on G₀W₀'s levels is off by 22.7%, and misses the limits too. On 7 more (alcohols, oxides of nitrogen and C2H2), which are too few to judge, the two are off by 12.5% and 20.6%, or 16.1% and 19.5% with a rough value for SiMe4.", "The rates, and the cross sections away from the peak, aren't checked.", "On 240 measured photoelectron bands up to 20 eV, of 50 small closed-shell molecules with no metal (matched in order), G₀W₀ is off by a mean of 0.24 eV (1.6%) and at most 1.0 eV, which passes the limit of 3% that was set beforehand. On 58 measured first bands of closed shells, many with heavy atoms, G₀W₀ is off by a mean of 0.15 eV (1.3%) and at most 0.5 eV, which passes the limit of 3% that was set beforehand. Radicals' aren't checked.", "On 16 measured polarisabilities (of hydrides, halides, three metallocenes and OsO4), ωB97M-V is off by a mean of 0.31 Å³ (3.6%), which passes the limit of 6% that was set beforehand, as do its trends. It had no case like this one, so this counts as unchecked."], "vertical_ionisation_energy_eV": {"ωB97M-V": 10.05, "PBE0-D3(BJ)": 9.94, "r²SCAN-D4": 9.84, "B2GP-PLYP-D3(BJ)": 10.02, "CCSD(T)": 10.06}, "Hartree–Fock_orbitals_[binding_eV,kinetic_eV,electrons]": [[10.8, 44.5, 2, "moved to the ionisation energy"], [14.1, 50.6, 2], [15.3, 88.7, 4], [15.7, 96.9, 2], [17.1, 41.5, 2], [22.1, 262.5, 2], [22.4, 296.7, 8], [30.1, 52.8, 2], [40.2, 105.4, 2], [106.8, 151.1, 6], [159.1, 79.1, 2], [422.7, 601.9, 2], [713.1, 1013.4, 2]], "BEB_cross_section_Å²": {"12 eV": 0.211, "15 eV": 0.56, "20 eV": 1.6, "30 eV": 3.38, "50 eV": 5.22, "70 eV": 5.91, "100 eV": 6.14, "200 eV": 5.53, "500 eV": 3.72, "1000 eV": 2.42}, "its_peak": {"eV": 100, "Å²": 6.14}, "BEB_rate_coefficient_for_Maxwellian_electrons_m³_per_s": {"kT = 2 eV": {"value": 1e-16, "with_the_methods'_highest_and_lowest_ionisation_energies": [1e-16, 1.2e-16]}, "kT = 3 eV": {"value": 8.7e-16, "with_the_methods'_highest_and_lowest_ionisation_energies": [8.6e-16, 9.4e-16]}, "kT = 5 eV": {"value": 6e-15, "with_the_methods'_highest_and_lowest_ionisation_energies": [6e-15, 6.2e-15]}, "kT = 10 eV": {"value": 3.4e-14, "with_the_methods'_highest_and_lowest_ionisation_energies": [3.4e-14, 3.5e-14]}}, "on_G₀W₀'s_levels": {"G₀W₀_levels_[binding_eV,kinetic_eV,electrons,make-up]": [[10.1, 50.8, 2, "91% N 2p"], [13.4, 95.7, 4, "88% F 2p"], [13.6, 58.2, 2, "58% N 2p, 23% F 2p"], [14.1, 112.9, 2, "65% F 2p"], [16.2, 71.1, 2, "55% N 2p, 29% H 1s"], [18.2, 298.7, 6, "98% Zn 3d"], [18.3, 246.3, 4, "80% Zn 3d"], [26.5, 52.5, 2, "63% N 2s, 30% H 1s"], [34.7, 106.5, 2, "95% F 2s"], [91.2, 150.4, 6, "100% Zn 3p", "DFT's"], [138.4, 78.7, 2, "99% Zn 3s", "DFT's"], [391.7, 601.5, 2, "100% N 1s", "DFT's"], [671.9, 1012.9, 2, "100% F 1s", "DFT's"]], "BEB_cross_section_Å²": {"12 eV": 0.186, "15 eV": 0.656, "20 eV": 1.84, "30 eV": 3.78, "50 eV": 5.77, "70 eV": 6.52, "100 eV": 6.81, "200 eV": 6.22, "500 eV": 4.24, "1000 eV": 2.77}, "its_peak": {"eV": 106, "Å²": 6.82}, "BEB_rate_coefficient_for_Maxwellian_electrons_m³_per_s": {"kT = 2 eV": 1.1e-16, "kT = 3 eV": 9.4e-16, "kT = 5 eV": 6.7e-15, "kT = 10 eV": 3.8e-14}, "agreement": "Its first level, at 10.10 eV, is within 1% of ωB97M-V's vertical ionisation energy. Its peak is 11% above that on Hartree–Fock's levels, and its rate at kT = 3 eV is 9% above theirs."}, "in_ωB97M-V": {"dipole_moment_D": 2.6, "mean_polarisability_Å³": 4.81}, "atoms_in_ωB97X-D3(BJ)_Å": "Zn 0.000 0.000 0.000; F -0.571 0.411 -1.603; N 0.668 -0.496 1.603; H 0.034 -0.971 2.231; H 1.159 0.214 2.128", "run_times": ["ωB97X-D3(BJ) relaxations of a neutral species, with its vibrations, and its single points in four functionals and with spin–orbit coupling, and its ions at that structure, its Hartree–Fock orbitals and its dipole in small fields, in PySCF (5 atoms): 121 s on 4 vCPUs (AMD EPYC).", "ωB97X-D3(BJ) single points of a neutral and its cation, with the neutral's Hartree–Fock orbitals and G0W0 levels, in PySCF (5 atoms): 29 s on 4 vCPUs (Intel Xeon)."]}